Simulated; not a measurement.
{"step": "Ti(CH3NCH2)(N(CH3)2)* → Ti(N(CH3)2)* + CH3NCH2*", "face": "C54-TiSi₂(131)", "about": "Part of a network of reactions for the thermal atomic layer deposition of TiSi2 on itself. The slab was cut from the crystal at rev-vdW-DF2's lattice (a = 4.805, b = 8.267, c = 8.541 Å), and is 7.5 Å thick, with its lowest 50% of atoms held and Si and Ti outermost. In rev-vdW-DF2 its surface energy is 10% above that of the lowest face that was tried, (111), at chemical potentials midway between those of the film's equilibria with its two neighbouring solids. In rev-vdW-DF2's tests of this slab with Cl, CO and an adatom, a finer k-mesh than the energies' moved an energy of adsorption by up to 0.01 eV (0.8%), a wider cell (where the site was the same) by 0.008 eV (0.5%), and more held layers by 0.01 eV (0.7%), where the percentages are of those energies' mean size. By rev-vdW-DF2's static energies this ending would take up more Si even at the film's Si-poor limit, so a lone fragment here binds to a face that would probably be partly covered. The film is taken to be this form of the crystal, though it may grow in another, or be amorphous.", "method": "Plane-wave PAW DFT in our DFT code. rev-vdW-DF2 made the structures and vibrations, from starts that learned potentials proposed, and r²SCAN+rVV10, optB88-vdW and RPBE are single points on those structures. optB88-vdW is close kin to rev-vdW-DF2, so their agreement shows little, and RPBE has no dispersion, so it binds large fragments too weakly. A star marks what is adsorbed. Each fragment is alone in its cell on a clean face, where a film that grows is crowded and rough. Energies are electronic, with no zero-point energy unless they say so. The slab is Ti24Si48, with its lowest 36 atoms held, in a cell of 1.11 nm² by 25 Å, with a dipole correction. Its k-mesh is 2×2 shifted for structures and 3×3 shifted for energies, which are extrapolated from a Gaussian smearing of 0.2 eV. Each energy had a search for lower electronic states. rev-vdW-DF2's also tested for a magnet, and the other methods have spin only where it found one. Wavenumbers are with the slab held still, so by the reduced mass the stretch of a bond to one of its atoms is too low, by up to about half where that atom is much the lighter. Reactants and products are each at their lowest found, and apart, from runs that aren't among those timed here. Atoms count as bonded within 1.22 times the sum of their covalent radii plus 0.1 Å, and hollows of different stacking aren't told apart.", "search": "The learned potential PET-MAD began 18 scans and 40 guesses with the bonds half made, and refined the lowest, which it also tried at 24 other places. Another learned potential climbed from 32 copies of the lowest tops. DFT tried 2 of the lowest paths, and a lower one may exist. Moves between sites and conformers are taken to be faster than the step. One calculator jumped between all these structures, which is the likely cause of any warning on its trajectory's energy.", "known_errors": ["Against 15 barriers of small molecules on Ru, Rh, Ir and NiAl, derived from measurements (three are those of functionals that match molecular beams, one of them RPBE), the mean absolute error was 0.41 eV (46% of the mean size) in rev-vdW-DF2, 0.50 (55%) in r²SCAN+rVV10, 0.35 (39%) in optB88-vdW and 0.16 (18%) in RPBE. On average rev-vdW-DF2 put the 7 from the gas 0.56 eV (77%) too low, the 5 splittings on the surface 0.29 eV (31%) too low and the 3 recombinations 0.28 eV (22%) too high. In rev-vdW-DF2, 29 differences between them of over 0.2 eV (0.87 on average) were 58% off, and 86% had the right sign. So rev-vdW-DF2 missed our pass mark (0.2 eV and 25%, with differences under 50% off and 85% right in sign). RPBE met it. Trends between faces are barely tested. No measured case had a halogen, a precursor or a large ligand, or was on Mo or a silicide.", "In all 26 whole reactions that were checked against tabulated enthalpies (of metal halides, carbonyls and RuO₄), all four methods put the way from the gaseous precursor to the film too far uphill, by a mean 1.6 to 1.9 eV a molecule (47% to 57% of the mean size). Their spread doesn't show this error, and how it's shared among the steps is unknown.", "A random 162 steps were searched again on PET-MAD alone, about three times as hard and from another seed. In rev-vdW-DF2 its top was over 0.1 eV lower (about 14% of a typical barrier) in 24, and that much higher in 11. Only 10 of the lower ones were converged saddles that lead to the products, and those were at most 0.5 eV lower.", "As a test of the program alone, VASP made r²SCAN+rVV10 single points on the same structures for 1099 steps of smaller fragments without spin. Its barriers differed from our DFT code's by a mean 0.004 eV (0.6% of their mean size), and by at most 0.03."], "outcome": "The top is a saddle that was converged on DFT's forces, with a negative curvature along its mode. DFT relaxations from its two sides gave the structures before and after it. Those could stop at 0.05 eV/Å, so either may be a shelf and no true minimum.", "top_above_the_reactants_eV": {"rev-vdW-DF2": 1.59, "r²SCAN+rVV10": 1.82, "optB88-vdW": 1.65, "RPBE": 1.82, "range": "0.23 eV, 13% of their mean size (0.23 eV without RPBE)"}, "reaction_energy_eV": {"rev-vdW-DF2": 0.89, "r²SCAN+rVV10": 0.96, "optB88-vdW": 0.96, "RPBE": 1.04, "range": "0.15 eV, 16% of their mean size (0.07 eV without RPBE)", "signs": "agree"}, "rates": {"about": "By transition-state theory, at kT/h over the highest in free energy of the top and the two sides, with no tunnelling, diffusion or count of equivalent paths. Where two fragments meet, a constant is per site, and is to be multiplied by both coverages. The adsorbate's atoms vibrate harmonically on a rigid slab, with imaginary modes and those under 50 cm⁻¹ raised to that, which understates the entropy of what is loosely bound.", "°C": [200, 300, 400], "forward": {"rev-vdW-DF2_zero_point_change_to_the_top_eV": -0.05, "rev-vdW-DF2_prefactor_over_the_top_at_300_°C_per_s": "2.0e+12", "log10_rate_constant_per_s": {"rev-vdW-DF2": [-4.1, -1.2, 0.8], "r²SCAN+rVV10": [-6.5, -3.2, -0.9], "optB88-vdW": [-4.8, -1.8, 0.3], "RPBE": [-6.6, -3.2, -0.9], "range": [2.5, 2.0, 1.7], "range_without_RPBE": [2.4, 2.0, 1.7]}}, "backward": {"rev-vdW-DF2_zero_point_change_to_the_top_eV": -0.09, "rev-vdW-DF2_prefactor_over_the_top_at_300_°C_per_s": "1.7e+13", "log10_rate_constant_per_s": {"rev-vdW-DF2": [6.6, 7.8, 8.7], "r²SCAN+rVV10": [4.9, 6.4, 7.5], "optB88-vdW": [6.7, 7.9, 8.8], "RPBE": [5.8, 7.1, 8.1], "range": [1.8, 1.5, 1.3], "range_without_RPBE": [1.8, 1.5, 1.3]}}}, "in_rev-vdW-DF2": {"apart": {"Ti(CH3NCH2)(N(CH3)2)*": "Ti to 3 Si and 2 Ti; N to 1 Ti (×2)", "Ti(N(CH3)2)*": "Ti to 4 Si and 2 Ti; C to 1 Ti; H to 1 Ti; N to 1 Ti", "CH3NCH2*": "C to 1 Si; N to 1 Si and 1 Ti"}, "along_the_path": {"before": {"eV_against_the_top_on_the_structures_mesh": -1.37, "parting_Ti1–N5_Å": 1.99, "bonded": "Ti to 3 Si and 2 Ti; C to 1 Ti; N to 1 Ti (×2)"}, "top": {"eV_against_the_top_on_the_structures_mesh": 0.0, "parting_Ti1–N5_Å": 2.77, "bonded": "Ti to 3 Si and 2 Ti; C to 1 Ti; N to 1 Si and 1 Ti; N to 1 Ti"}, "after": {"eV_against_the_top_on_the_structures_mesh": -0.06, "parting_Ti1–N5_Å": 3.42, "bonded": "Ti to 3 Si and 2 Ti; C to 1 Si and 1 Ti; N to 1 Si and 1 Ti; N to 1 Ti"}}, "at_the_top": {"bonds_to_the_slab_Å": {"Ti1–Si(s)": [2.5, 2.51, 2.7], "Ti1–Ti(s)": [2.91, 2.91], "C2–Ti(s)": [2.22], "N5–Si(s)": [2.08], "N5–Ti(s)": [2.1], "N14–Ti(s)": [2.16]}, "own_bonds_Å": {"C2–N5": 1.42, "Ti1–C6": 2.62, "N5–C6": 1.46, "Ti1–C10": 2.62, "Ti1–N14": 2.05, "C10–N14": 1.47, "N14–C15": 1.47}, "bader_charge_e": -0.38, "bader_charges_e": {"Ti1": 1.24, "C2": 0.04, "N5": -1.33, "C6": 0.26, "C10": 0.26, "N14": -1.18, "C15": 0.3}, "work_function_eV": {"clean": 4.38, "with_it": 3.25}, "d_band_centre_of_the_bonded_atoms_when_clean_eV": 0.95, "largest_move_of_a_slab_atom_Å": 0.28, "wavenumbers_cm-1": "80i 73 89 111 118 142 171 176 192 196 228 237 252 258 268 284 345 355 448 484 584 847 870 920 1031 1035 1058 1090 1098 1116 1135 1169 1195 1347 1378 1388 1393 1407 1409 1422 1442 1455 1464 2738 2745 2808 2873 2883 2909 2920 2931 2936 2985 2994", "structure_Å": "Ti1 0.00 0.00 1.40; C2 -2.16 -2.99 1.83; H3 -1.37 -3.31 2.53; H4 -3.11 -3.52 1.98; N5 -2.26 -1.58 1.64; C6 -2.15 -0.65 2.76; H7 -1.26 -0.89 3.39; H8 -3.03 -0.68 3.43; H9 -2.09 0.40 2.37; C10 2.09 -0.66 2.84; H11 1.89 -0.58 3.92; H12 1.46 -1.49 2.43; H13 3.13 -1.02 2.68; N14 1.81 0.60 2.15; C15 2.19 1.77 2.95; H16 1.69 1.75 3.94; H17 1.89 2.69 2.43; H18 3.28 1.81 3.12; Si(s) 1.00 -1.05 -0.65; Si(s) -1.76 0.24 -0.62; Si(s) -0.19 2.11 0.07; Ti(s) 2.43 0.93 0.10; Ti(s) -1.17 -2.26 -0.02; Si(s) -3.72 -1.11 0.23"}}, "run_times": ["a search for a fragment's poses with the learned potential PET-MAD (90 atoms): 1,058 s on 16 vCPUs (Intel Xeon).", "a search for a step's saddles with the learned potential PET-MAD (90 atoms): 1,165 s on 16 vCPUs (Intel Xeon).", "rev-vdW-DF2 search for a saddle and its ends in our DFT code, with the learned potential PET-MAD choosing the steps, 2 runs (90 atoms): 411 to 955 s each on 16 vCPUs (AMD EPYC).", "rev-vdW-DF2 relaxation of a slab in our DFT code (72 atoms): 31 s on 16 vCPUs (AMD EPYC).", "rev-vdW-DF2 single point on a slab in our DFT code, with a search for lower electronic states, 3 runs (72 to 90 atoms): 14 to 344 s each on 16 vCPUs (AMD EPYC).", "r²SCAN+rVV10 single point on a slab in our DFT code, with a search for lower electronic states, 2 runs (72 to 90 atoms): 104 to 193 s each on 16 vCPUs (AMD EPYC, Intel Xeon).", "optB88-vdW single point on a slab in our DFT code, with a search for lower electronic states, 2 runs (72 to 90 atoms): 31 to 41 s each on 16 vCPUs (AMD EPYC).", "RPBE single point on a slab in our DFT code, with a search for lower electronic states, 2 runs (72 to 90 atoms): 37 to 40 s each on 16 vCPUs (Intel Xeon).", "searches for saddles and their ends with a learned potential, and not DFT (90 atoms): 59 s on one shared H100.", "rev-vdW-DF2 force constants of an adsorbate by finite differences in our DFT code, 3 runs (90 atoms): 401 to 1,245 s each on 16 vCPUs (AMD EPYC, Intel Xeon)."]}